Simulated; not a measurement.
{"formula": "BaLa2In2O7", "space_group": "P4_2/mnm", "property": "large polarons", "method": {"name": "r²SCAN, by Fröhlich's model and Feynman's solution of it, from the band masses, the Born charges and the vibrations at Γ", "program": "dft", "known_error": "In our tests on six simple semiconductors and halides, the electrons' coupling lay within 20% of the value that follows from measurements in five (listed by Devreese, arXiv:cond-mat/0004497) and was half of it in CuCl (whose measured phonon we took from memory), and holes, edges of d or f bands and compounds of Pb, Bi or Po weren't tested."}, "notes": ["Spin–orbit coupling is left out. Where an edge is made of the levels of In, other than s levels, it can change that carrier's mass severalfold, and the other values change with the mass.", "Masses are in electron masses, at the polar phonons' energy from each band edge, and α is the Fröhlich coupling. The model leaves out short-range forces, which can trap a carrier whatever its α.", "The remaining notes are on the crystal's structure and ground state.", "The gap in r²SCAN is typically 20 to 30% too narrow, by our tests."], "structure": {"cell": {"a": 5.942, "c": 20.798}, "sites": [["Ba", "4f", 0.2421, 0.2421, 0], ["La", "8j", 0.2257, 0.2257, 0.1846], ["In", "8j", 0.2424, 0.2424, 0.3989], ["O", "4e", 0, 0, 0.0914], ["O", "4e", 0, 0, 0.3679], ["O", "4g", 0.2969, 0.7031, 0], ["O", "8h", 0, 0.5, 0.1131], ["O", "8j", 0.3136, 0.3136, 0.29]], "relaxed_in": "r²SCAN", "starting_structure": "a measured one from the Crystallography Open Database"}, "values": {"electron_frohlich_coupling": 1.92, "electron_polaron_binding_meV": 112, "electron_polaron_mass_m_e": 0.64, "hole_frohlich_coupling": null, "hole_polaron_binding_meV": null, "hole_polaron_mass_m_e": null, "mean_longitudinal_polar_phonon_meV": 57}, "ground_state": {"method": "r²SCAN", "program": "dft", "energy_above_hull_meV_per_atom": 0, "magnetic_order": "none"}, "notes_on_the_results": {"notes": ["ε∞ is 4.33 and ε₀ is 22.3, and 1/ε∞ − 1/ε₀, as a mean over directions, is 0.186. The longitudinal polar modes that screen most lie between 52 and 80 meV.", "Electrons, at Γ: the conductivity mass is 0.44, and α uses ⟨√m⟩² = 0.43. Summed over the polar modes, α is 1.92, and with a mean phonon of 57 meV the length √(ħ/2mω) is 12.5 Å. The polaron is bound by 112 meV, and its mass is 0.64.", "Holes, at Γ: by our interpolation, one of their bands is flat, or curves the other way, in some direction, so no mass is given, and the model isn't applied.", "Each band within 0.12 eV of an edge is calculated out to 0.4 Å⁻¹ from it, and interpolated smoothly between the calculated directions. The conductivity mass is from the carriers' mean squared speed in those bands, by Boltzmann's weights. Their kT is set to two fifths of the phonons' energy, so that a parabolic band's current would be carried at that energy.", "For the coupling and the range of masses, a band is taken as a parabola in each direction, which understates α and the polaron's mass where it flattens further out. Where it doesn't reach the phonons' energy, the parabola is fitted where it comes nearest to that, and is rough. In the coupling, a split-off band counts by its Boltzmann factor at 300 K, or is left out if it's over 0.04 eV away and flat in some direction. A polaron's mass is the conductivity mass times the factor that Feynman's whole solution gives for the ellipsoid that best fits its band."]}, "run_times": {"this_property": ["r²SCAN DFPT Γ-point phonons, permittivity and Born charges with their ground state (48 atoms, 16 k-points, further k-points of its own for the field's response): 3.8 min on 16 vCPUs (AMD EPYC).", "r²SCAN single point with band energies, 2 runs (48 atoms, 16 k-points): 54 s (bands at 49 k-points) and 3.7 min (bands at 169 k-points) on 16 vCPUs.", "Together these used 2.2 vCPU-hours."]}}